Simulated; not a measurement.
{"material": "amorphous SiO₂/largely crystalline HfO₂ with an oxide layer of 75% Ca and 25% La", "family": "dipole layers between amorphous silica and largely crystalline hafnia", "design": {"dopant": "La", "codopant": "Ca", "share": 75}, "added_cations_1e14_per_cm2": {"Ca": 5.44, "La": 1.81}, "method": "Learned potentials made this structure. NEP89 quenched the two films, and PET-MAD relaxed them, and then, with every mass set to 25 u, melted the middle of the stack at 5000 K, held it at 3200 K for 4.5 ps, cooled it to 1400 K in 9 ps and then to 100 K, and relaxed it. r²SCAN at 500 eV (PAW, Γ point, dipole correction) then relaxed it for up to 12 steps, towards 0.12 eV/Å. Atoms tagged 0 stayed where the potentials put them, and those tagged 2 moved as one body. The undoped stacks' and crystalline oxides' values were calculated beforehand in the DFT code, with the same PAW files. A threshold shift is the vacuum step of a blank, which is the same stack with a layer of HfO₂, less this stack's.", "check_against_measurements": "This method missed its check: for six elements, differences between mean shifts were 0.32 V off, where 0.25 was allowed and predicting no change gives 0.44. That supports a large change's direction, and not its size. The other quantities are unchecked. No measured shift was compared for Ca.", "limits": "There is no silicon channel, gate metal or fixed charge, and the layer was put at the interface by hand. The potentials have no explicit long-range electrostatics. PET-MAD's energies favour large dipoles more than r²SCAN's do, so it probably exaggerates differences between layers. The slab's free faces can set its gap. The melt's height is fixed by an assumed volume for each oxide, which the added thickness mostly repeats.", "note": "This is one small glass. Its step scatters from glass to glass by 0.6 to 1.2 V, depending on the layer, so only the mean of many is a prediction. A state's shares are as the DFT code divides it among the atoms, and another division would give other shares.", "zero_of_the_shifts": "The blank only adds HfO₂ to HfO₂, which should shift nothing, yet its vacuum step lies 0.26 ± 0.05 V from that of the stack with no layer, for an unknown cause. So the zero of these shifts is unsure by about that much, and those from the blank were mostly more negative than the measured ones.", "threshold_shift_of_all_cells_V": {"mean": -0.811, "standard_error": 0.077, "cells": 128, "mean_from_the_stack_with_no_layer": -0.547}, "r2SCAN": {"vacuum_step_hafnia_less_silica_eV": -1.134, "slab_gap_eV": 4.175, "highest_filled_state_shares": {"O": 0.93, "Si": 0.0, "Hf": 0.06, "Ca": 0.01, "La": 0.0}, "lowest_empty_state_shares": {"O": 0.44, "Si": 0.0, "Hf": 0.55, "Ca": 0.01, "La": 0.0}, "threshold_shift_V": 0.044, "largest_force_left_eV_per_angstrom": 0.508, "dopants": {"Ca": {"effective_coordination_number": 4.95, "oxygen_bond_angstrom": 2.348, "share_of_its_oxygens_on_Si": 0.28, "share_of_its_oxygens_on_Hf": 0.84}, "La": {"effective_coordination_number": 5.27, "oxygen_bond_angstrom": 2.43, "share_of_its_oxygens_on_Si": 0.46, "share_of_its_oxygens_on_Hf": 0.62}}, "Si_O_Si_bridges": 42, "oxygens_on_one_Si": 12, "O_O_bonds": 0}, "structure_from_the_learned_potentials": {"cell_angstrom": [10.5, 10.5, 29.0], "elements": "O O O Si O O Si Si O O O O O O Si O O Si Si O O O Si O O Si Si Si Si O O O Si Si O O O O O O O O O Si O Si O O O O O O Si Si Si O Si O Si O Si O O Si O Si Si O O O O O O O Hf Hf O O O Hf O O O Hf O Hf Hf O O O O Hf O Hf O O Hf O Hf O Hf O O Hf O Hf O O O O O O Hf O O O O Hf Hf Hf O O O O O Hf O Hf O O O Hf Hf Hf O O Hf O Hf O O O O O O O Ca La O Ca Ca La O Ca Ca O O O O O Ca", "tags": "01010100010011000111100111110000001010000111001100110011100000001111001121211112211112222111111121111222212212222111221122211112121121122122112111111111111111111", "positions_angstrom": [[1.491, 1.993, 8.852], [4.765, 4.44, 11.361], [9.067, 2.102, 5.347], [5.165, 8.839, 12.832], [9.126, 8.83, 7.504], [0.599, 4.213, 12.329], [10.117, 4.784, 8.228], [3.852, 3.66, 6.516], [1.049, 8.034, 7.571], [5.213, 8.668, 9.949], [8.272, 7.332, 5.504], [5.706, 0.946, 8.073], [7.409, 1.877, 10.043], [0.136, 10.247, 8.982], [5.2, 6.271, 7.13], [8.322, 10.027, 5.309], [3.523, 3.583, 8.076], [0.866, 0.872, 9.869], [9.41, 6.569, 13.93], [1.97, 4.009, 10.27], [9.219, 9.307, 12.121], [2.605, 4.09, 5.603], [10.39, 8.672, 8.507], [1.945, 10.5, 10.76], [9.61, 6.759, 12.293], [7.302, 2.077, 11.684], [6.778, 8.682, 10.343], [0.429, 3.631, 10.871], [1.323, 4.971, 5.978], [8.034, 4.657, 5.7], [4.728, 7.453, 6.124], [4.507, 6.543, 8.578], [7.152, 0.854, 8.825], [3.943, 8.838, 6.42], [2.849, 7.894, 10.331], [4.949, 4.838, 6.426], [10.019, 4.532, 9.826], [9.481, 3.463, 7.524], [6.614, 1.457, 5.628], [8.233, 0.871, 7.606], [0.058, 4.29, 5.238], [7.405, 9.89, 9.51], [5.7, 1.95, 12.014], [4.018, 7.949, 9.203], [1.112, 4.947, 7.606], [1.286, 8.006, 5.958], [0.104, 1.993, 10.834], [3.786, 2.185, 10.27], [4.82, 10.1, 5.993], [6.773, 6.34, 7.391], [7.836, 3.535, 12.031], [10.236, 7.908, 9.939], [9.26, 3.594, 5.907], [5.319, 1.043, 6.483], [2.742, 2.939, 9.296], [5.041, 7.198, 12.954], [4.446, 2.868, 11.599], [9.29, 6.03, 7.589], [9.034, 8.709, 5.88], [0.013, 8.662, 5.23], [8.076, 6.075, 6.507], [2.578, 8.879, 5.57], [1.52, 6.485, 5.481], [8.101, 0.973, 5.983], [7.422, 7.251, 10.378], [2.423, 9.092, 11.397], [10.134, 8.121, 11.57], [1.183, 8.358, 12.135], [3.565, 8.89, 7.999], [4.25, 2.17, 6.087], [3.705, 9.391, 12.375], [7.919, 1.027, 12.744], [6.81, 5.449, 23.063], [1.749, 4.083, 19.639], [4.098, 5.686, 23.163], [3.698, 5.349, 19.396], [8.697, 6.823, 17.861], [0.225, 1.973, 21.003], [0.081, 7.369, 19.948], [4.214, 1.783, 23.203], [8.122, 0.334, 23.205], [2.517, 2.633, 15.826], [6.725, 4.018, 19.773], [9.784, 0.985, 19.322], [2.991, 5.094, 14.595], [6.879, 7.376, 22.377], [1.316, 3.642, 21.594], [5.176, 7.399, 23.596], [10.396, 3.566, 23.182], [6.767, 4.549, 17.039], [3.327, 9.545, 20.961], [8.773, 8.017, 19.588], [0.415, 10.199, 16.135], [9.713, 8.743, 16.494], [8.338, 1.292, 20.784], [5.783, 9.482, 14.183], [9.472, 9.156, 22.998], [2.541, 6.715, 20.213], [2.07, 3.313, 17.683], [5.91, 7.243, 16.095], [9.662, 1.3, 16.329], [7.938, 8.134, 23.77], [8.225, 6.259, 21.232], [9.088, 5.186, 22.757], [5.605, 2.032, 21.77], [5.078, 9.055, 19.438], [2.628, 2.192, 22.121], [4.808, 5.473, 21.348], [0.933, 10.437, 19.779], [2.244, 5.098, 22.6], [2.893, 0.075, 23.362], [8.397, 9.089, 21.288], [6.3, 3.954, 21.615], [5.968, 0.284, 19.702], [5.496, 2.193, 15.694], [2.994, 5.483, 17.472], [10.171, 6.846, 23.243], [4.087, 9.012, 22.832], [4.112, 3.171, 14.747], [4.719, 6.39, 14.787], [4.545, 3.733, 23.678], [5.406, 0.093, 23.323], [7.933, 3.373, 22.661], [8.402, 10.345, 15.51], [5.49, 4.62, 14.212], [1.791, 6.265, 16.05], [6.859, 8.262, 18.893], [9.299, 1.878, 22.54], [3.811, 9.365, 18.003], [0.12, 0.428, 23.15], [0.743, 4.59, 16.825], [7.923, 9.802, 13.628], [6.742, 0.193, 21.697], [6.664, 6.386, 17.698], [0.301, 6.08, 14.586], [2.791, 7.426, 23.058], [1.601, 0.296, 21.629], [9.454, 2.673, 15.045], [1.208, 6.903, 21.851], [5.712, 8.847, 21.43], [0.503, 1.973, 17.938], [10.437, 5.121, 21.214], [0.75, 8.872, 21.966], [5.041, 6.667, 18.866], [8.444, 1.648, 17.864], [3.194, 7.611, 15.306], [4.213, 9.512, 15.924], [6.129, 2.475, 18.182], [3.422, 2.805, 12.883], [0.738, 3.746, 14.493], [1.84, 8.587, 18.973], [6.93, 5.551, 11.891], [8.126, 5.627, 14.035], [7.416, 3.682, 15.008], [10.349, 5.393, 18.864], [6.518, 9.159, 11.94], [9.342, 9.581, 18.381], [0.773, 7.624, 17.074], [9.028, 8.037, 14.607], [3.958, 3.346, 18.572], [2.7, 5.239, 12.148]]}, "structure_after_r2SCAN": {"cell_angstrom": [10.5, 10.5, 29.0], "elements": "O O O Si O O Si Si O O O O O O Si O O Si Si O O O Si O O Si Si Si Si O O O Si Si O O O O O O O O O Si O Si O O O O O O Si Si Si O Si O Si O Si O O Si O Si Si O O O O O O O Hf Hf O O O Hf O O O Hf O Hf Hf O O O O Hf O Hf O O Hf O Hf O Hf O O Hf O Hf O O O O O O Hf O O O O Hf Hf Hf O O O O O Hf O Hf O O O Hf Hf Hf O O Hf O Hf O O O O O O O Ca La O Ca Ca La O Ca Ca O O O O O Ca", "tags": "01010100010011000111100111110000001010000111001100110011100000001111001121211112211112222111111121111222212212222111221122211112121121122122112111111111111111111", "positions_angstrom": [[1.491, 1.993, 8.852], [4.612, 4.613, 11.34], [9.067, 2.102, 5.347], [5.15, 8.942, 12.878], [9.126, 8.83, 7.504], [0.585, 4.307, 12.314], [10.117, 4.784, 8.228], [3.852, 3.66, 6.516], [1.049, 8.034, 7.571], [5.166, 8.702, 9.956], [8.272, 7.332, 5.504], [5.706, 0.946, 8.073], [7.402, 1.938, 9.969], [0.135, 10.25, 8.981], [5.2, 6.271, 7.13], [8.322, 10.027, 5.309], [3.523, 3.583, 8.076], [0.845, 0.892, 9.875], [9.299, 6.783, 13.9], [1.943, 4.038, 10.263], [9.217, 9.463, 12.022], [2.605, 4.09, 5.603], [10.39, 8.672, 8.507], [1.92, 10.507, 10.763], [9.408, 6.908, 12.261], [7.346, 2.293, 11.573], [6.732, 8.696, 10.34], [0.407, 3.671, 10.877], [1.323, 4.971, 5.978], [8.034, 4.657, 5.7], [4.728, 7.453, 6.124], [4.507, 6.543, 8.578], [7.152, 0.854, 8.825], [3.943, 8.838, 6.42], [2.817, 7.875, 10.326], [4.949, 4.838, 6.426], [10.019, 4.561, 9.814], [9.481, 3.463, 7.524], [6.614, 1.457, 5.628], [8.233, 0.871, 7.606], [0.058, 4.29, 5.238], [7.385, 9.9, 9.518], [5.764, 2.255, 11.982], [4.0, 7.944, 9.205], [1.112, 4.947, 7.606], [1.286, 8.006, 5.958], [0.102, 2.027, 10.836], [3.782, 2.258, 10.305], [4.82, 10.1, 5.993], [6.773, 6.34, 7.391], [7.941, 3.748, 11.772], [10.204, 7.904, 9.92], [9.26, 3.594, 5.907], [5.319, 1.043, 6.483], [2.725, 2.965, 9.309], [5.147, 7.352, 13.209], [4.407, 3.028, 11.608], [9.29, 6.03, 7.589], [9.034, 8.709, 5.88], [0.013, 8.662, 5.23], [8.076, 6.075, 6.507], [2.578, 8.879, 5.57], [1.52, 6.485, 5.481], [8.101, 0.973, 5.983], [7.335, 7.254, 10.367], [2.383, 9.089, 11.384], [10.062, 8.206, 11.53], [1.128, 8.349, 12.105], [3.565, 8.89, 7.999], [4.25, 2.17, 6.087], [3.666, 9.364, 12.353], [7.956, 1.229, 12.619], [6.391, 6.2, 22.931], [1.365, 4.693, 19.519], [3.679, 6.437, 23.031], [3.285, 5.929, 19.308], [8.311, 7.405, 17.837], [-0.212, 2.703, 20.867], [-0.293, 8.185, 19.852], [3.796, 2.534, 23.07], [7.703, 1.085, 23.073], [2.299, 2.999, 15.833], [6.166, 4.961, 19.558], [9.337, 1.627, 19.216], [2.947, 5.351, 14.605], [6.46, 8.127, 22.244], [0.897, 4.393, 21.462], [4.757, 8.15, 23.464], [9.977, 4.317, 23.05], [5.793, 5.354, 16.698], [2.912, 10.234, 20.814], [8.362, 8.668, 19.529], [0.142, 10.466, 16.237], [9.34, 9.043, 16.452], [7.865, 2.08, 20.644], [5.736, 9.866, 14.059], [9.053, 9.907, 22.866], [2.015, 7.271, 19.989], [1.739, 3.743, 17.622], [5.751, 7.898, 16.181], [9.349, 1.564, 16.279], [7.52, 8.885, 23.637], [7.806, 7.01, 21.1], [8.669, 5.937, 22.624], [5.186, 2.784, 21.637], [4.579, 9.692, 19.343], [2.21, 2.943, 21.989], [4.389, 6.224, 21.216], [0.5, 11.126, 19.683], [1.825, 5.849, 22.468], [2.474, 0.826, 23.23], [7.978, 9.84, 21.156], [5.881, 4.705, 21.482], [5.546, 0.943, 19.562], [5.295, 2.547, 15.872], [2.736, 5.853, 17.375], [9.752, 7.597, 23.11], [3.668, 9.764, 22.7], [3.945, 3.442, 14.758], [4.749, 6.487, 15.078], [4.126, 4.484, 23.545], [4.987, 0.844, 23.19], [7.514, 4.124, 22.529], [8.188, 10.566, 15.412], [5.418, 4.78, 14.125], [1.651, 6.679, 15.901], [6.42, 8.857, 18.893], [8.88, 2.629, 22.407], [3.439, 10.096, 17.846], [-0.299, 1.179, 23.018], [0.498, 5.026, 16.695], [7.857, 10.019, 13.478], [6.323, 0.944, 21.565], [6.231, 6.973, 17.849], [0.276, 6.384, 14.4], [2.372, 8.177, 22.926], [1.182, 1.047, 21.497], [9.215, 2.884, 14.949], [0.789, 7.654, 21.719], [5.294, 9.598, 21.297], [0.12, 2.455, 17.818], [10.026, 5.876, 21.068], [0.331, 9.623, 21.833], [4.481, 7.429, 18.764], [8.043, 2.257, 17.674], [3.194, 7.853, 15.332], [4.332, 9.717, 15.892], [5.646, 2.932, 18.224], [3.42, 2.883, 12.909], [0.501, 4.024, 14.503], [1.382, 9.376, 18.649], [6.797, 5.643, 11.98], [8.116, 5.741, 14.15], [7.21, 3.968, 15.235], [10.318, 6.248, 18.686], [6.5, 9.196, 11.928], [8.923, 10.197, 18.256], [0.459, 7.903, 16.971], [8.878, 8.254, 14.539], [3.56, 3.794, 18.662], [2.601, 5.458, 12.124]]}, "run_times": ["melt and quench of 2 cells with the learned potential PET-MAD, 64 runs (161 atoms): 1,942 to 5,912 s each on 4 vCPUs (AMD EPYC, Intel Xeon).", "r²SCAN relaxation, 128 runs (161 atoms): 113 to 760 s each on 16 vCPUs (AMD EPYC, Intel Xeon).", "HSE06 single point, 4 runs (161 atoms): 579 to 783 s each on 16 vCPUs (AMD EPYC, Intel Xeon)."]}